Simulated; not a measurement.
{"formula": "MgAuO2", "space_group": "Cmmm", "property": "orbital make-up of the electronic states", "method": {"name": "r²SCAN, with Löwdin's projections of the states", "program": "our DFT code", "known_error": "In our tests on 61 crystals, our DFT code and VASP agreed within 0.05 eV on a centre and 1 point on a share nine times in ten, but another choice of orbitals often changes a share by 10 to 60% of itself, and typically moves a centre by 0.1 eV, or by 0.3 for an early metal's d and 0.7 for a metal's p."}, "notes": ["Our DFT code projects the states on free atoms' orbitals, made orthogonal by Löwdin's method, and our own script averages over energy, so counts and shares are approximate.", "A shell's centre is the mean energy of the middle 80% of its filled states, over all its element's atoms, and its marks are the means around their 10% and 90% points. Its count includes its share of the bonds, so a formally empty shell has one too.", "What a shell has below the lowest energy that is counted, as in the 2s bands of N, O and F, is left out, so its count can be short.", "Energies are from the Fermi level, and states are counted down to −12 eV. A shell may have gaps between its marks, so its centre is a mean and needn't be a level. Weight in a distant band can pull a mark far out, and the centre too.", "Densities of states are of both spins, and are converged to about 5%, except beside narrow peaks and in dips. Those at the Fermi level are averaged over about 0.1 eV, so beside a steep edge they take in its tail.", "The rest of the states lies in shells that aren't named, such as most elements' outer s, or in no orbital, as between the atoms. Most metals' empty p shells aren't projected on, so their neighbours' counts and shares take in part of that weight.", "These states are calculated without spin–orbit coupling, which would split Au 5d."], "caution": "Some of these results are doubtful; see the notes after them.", "values": {"filled_shells": {"Au 5d": {"electrons_per_atom": 9.2, "centre_eV": -4.7, "lower_mark_eV": -8.0, "upper_mark_eV": -2.0}, "O 2p": {"electrons_per_atom": 5.2, "centre_eV": -4.71, "lower_mark_eV": -8.0, "upper_mark_eV": -2.4}}, "states_at_the_fermi_level_per_eV_per_atom": 0.11, "mean_states_per_eV_per_atom_in_ranges_from_the_fermi_level": {"−1.5 to 0 eV": 0.1, "−0.3 to 0 eV": 0.038, "0 to 0.3 eV": 0.53, "0 to 1.5 eV": 0.17}, "shares_at_the_fermi_level_percent": {"O 2p": 46, "Au 5d": 42, "the rest": 11}, "states_at_the_fermi_level_per_eV_per_atom_of_its_element": {"Au 5d": 0.19, "O 2p": 0.1}}, "structure": {"cell": {"a": 5.648, "b": 11.21, "c": 3.03}, "sites": [["Mg", "4e", 0.25, 0.25, 0], ["Au", "2c", 0.5, 0, 0.5], ["Au", "2d", 0, 0, 0.5], ["O", "4i", 0, 0.1175, 0], ["O", "4j", 0, 0.3126, 0.5]], "relaxed_in": "r²SCAN", "starting_structure": "a calculated one from the Materials Project"}, "ground_state": {"method": "r²SCAN", "program": "our DFT code", "energy_above_hull_meV_per_atom": 66, "magnetic_order": "none"}, "notes_on_the_results": {"notes": ["Averaged over about 0.1 eV, the curve that gives the ranges' means has 0.286 at its own Fermi level, so the figures at the Fermi level depend much on how the states are smeared and sampled.", "Within 1.5 eV of the Fermi level the density of states, per eV and atom and averaged over about 0.1 eV, is highest (0.66) at +0.15 eV. It stays above half of that from +0.03 to +0.23 eV. Unaveraged, it is under 0.002, as in a gap or a very light band, from about +1.00 to +1.60 eV.", "The remaining notes are on the crystal's structure and ground state.", "The ground state's bands, in r²SCAN, touch or overlap only slightly, and that functional can close a real gap."]}, "run_times": {"this_property": ["Our DFT code, r²SCAN single point with density of states (8 atoms, 588 k-points, 3,718-point k-mesh for the density of states): 18 s on 16 vCPUs (AMD EPYC)."]}}